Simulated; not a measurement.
{"material": "Ag(111) on LaInO₃(100) (orthorhombic perovskite structure)", "family": "metal films on oxides and halides", "design": {"metal": "Ag(111)", "substrate": "LaInO3(100)"}, "interface": "Ag(111) on LaInO₃(100) (orthorhombic perovskite structure)", "metal_structure": "fcc", "model": "A clean film on a clean face, at 0 K. It is strained to a common cell with at least six of its atoms to a layer, and never to a smaller one or a multiple of that, even where the two lattices match, so it usually meets the face at many different sites. The work of adhesion is the work to part them, or twice the metal's surface energy if that is less. The contact angle follows from it by the Young–Dupré equation.", "method": "r²SCAN+rVV10 with PAW at 450 eV, in the DFT code. The learned potential PET-MAD searched for the face's reconstruction and the film's placing, and DFT relaxed the lowest that it found, with the ceramic's lower half held and the film's outer layers rigid. There is no dipole correction. Each material's crystal and surface energy, and an insulator's band edges, were calculated once beforehand, and aren't among this design's timed runs.", "check_against_measurements": {"summary": "The work of adhesion was compared with published wetting, mostly read at second hand (Harding 1970, Ogino 1973, Li 1992, Gladkikh 2015, and others). Nearly all is of liquid drops, whose works were divided by 0.78, the median ratio of the liquids' measured tensions to the calculated surface energies. On 46 pairs, changes were 0.73 J/m² off, against 0.84 for predicting none, but changes of substrate alone were no better than predicting none, and Fe, Co and Ni on silica came out about 1 J/m² too low. So the least change is supported only for a change of metal. A single contact angle, fitted to all pairs, does better, at 0.60. Pairs that reacted in the laboratory were left out, though some are allowed here, such as Ti on MgO. The angle was not scored, and the height and the barrier are unchecked. Three pairs that were found later, on Y₂O₃ and BaTiO₃, were missed by 0.4 to 0.6 J/m², and leave those figures nearly as they are. Only 16 of the listed crystals were compared, so the rest are unchecked, as are films of Sb, Bi and compounds.", "properties": {"work of adhesion": {"bar": "missed, with an error in a change of 0.73 J/m² where at most 0.45 was allowed, and 73% of signs right where 80% were needed", "least_change_taken_as_resolved": "0.8 J/m²"}}, "failed": {"a work of adhesion's change between two substrates": "an error in a change of 0.68 J/m², against a bar of 0.45 and 0.60 for predicting no change"}}, "work_of_adhesion_J_per_m2": 1.0, "work_to_part_J_per_m2": 1.0, "work_to_part_before_sides_relax_J_per_m2": 1.18, "work_to_part_by_PET_MAD_J_per_m2": 0.57, "given_back_as_sides_relax_J_per_m2": {"film": 0.02, "ceramic": 0.15}, "contact_angle_degrees": 101, "metal_surface_energy_J_per_m2": 1.24, "ceramic_surface_energy_mean_of_both_faces_J_per_m2": 1.37, "first_layer_above_highest_ceramic_atom_angstrom": 2.09, "first_layer_to_nearest_ceramic_atom": {"Ag–O": {"least_angstrom": 2.27, "mean_angstrom": 2.83, "film_atoms": 20, "film_atoms_near_the_least": 6, "near_means_within_angstrom": 0.35}, "Ag–La": {"least_angstrom": 3.19, "mean_angstrom": 3.72, "film_atoms": 20, "film_atoms_near_the_least": 6, "near_means_within_angstrom": 0.35}, "Ag–In": {"least_angstrom": 3.03, "mean_angstrom": 3.62, "film_atoms": 20, "film_atoms_near_the_least": 7, "near_means_within_angstrom": 0.35}}, "in_the_top_angstrom_of_a_cell_of_the_bare_face": "3 O, 1 La and 2 In", "area_angstrom2": 141.0, "film_principal_strains": [-0.0079, -0.012], "angle_as_laid_between_film_shortest_in_plane_bond_and_face_shortest_repeat_degrees": 0.0, "k_mesh": [5, 1, 1], "electron_barrier_with_HSE06_edges_eV": 1.39, "ceramic_HSE06_gap_on_its_mesh_eV": 4.39, "barrier_range_over_the_middle_atoms_eV": 0.2, "barrier_definition": "The bulk's HSE06 conduction edge, lined up on the electrostatic potential at the slab's middle atoms, less the slab's r²SCAN+rVV10 Fermi level. The range is the span of those atoms' line-ups. That span is between single sites of a thin, relaxed slab, and isn't the mean's error. In 173 test designs the innermost atoms alone moved the mean by at most about 0.25 eV.", "bulk_HSE06_and_r2SCAN_edges_seconds_on_16_CPUs": 162, "crystals": ["LaInO₃ is indexed in Pnma, with a = 5.934 Å, b = 8.219 Å, c = 5.718 Å, as DFT relaxed it. It started from the Crystallography Open Database's entry 2013696, which PET-MAD relaxed first."], "structure_relaxed_by_PET_MAD": {"cell_angstrom": [[0.0, 5.718, 0.0], [-24.657, 0.0, 0.0], [0.0, 0.0, 31.023]], "elements": ["O", "O", "O", "O", "O", "O", "La", "La", "La", "O", "O", "O", "In", "In", "In", "In", "In", "In", "O", "O", "O", "La", "La", "La", "O", "O", "O", "O", "O", "O", "O", "O", "O", "O", "O", "O", "La", "La", "La", "O", "O", "O", "In", "In", "In", "In", "In", "In", "O", "O", "O", "La", "La", "La", "O", "O", "O", "O", "O", "O", "O", "O", "O", "O", "O", "O", "La", "La", "La", "O", "O", "O", "In", "In", "In", "In", "In", "In", "O", "O", "O", "La", "La", "La", "O", "O", "O", "O", "O", "O", "O", "O", "O", "O", "O", "O", "La", "La", "La", "O", "O", "O", "In", "In", "In", "In", "In", "In", "O", "O", "O", "La", "La", "La", "O", "O", "O", "O", "O", "O", "Ag", "Ag", "Ag", "Ag", "Ag", "Ag", "Ag", "Ag", "Ag", "Ag", "Ag", "Ag", "Ag", "Ag", "Ag", "Ag", "Ag", "Ag", "Ag", "Ag", "Ag", "Ag", "Ag", "Ag", "Ag", "Ag", "Ag", "Ag", "Ag", "Ag", "Ag", "Ag", "Ag", "Ag", "Ag", "Ag", "Ag", "Ag", "Ag", "Ag", "Ag", "Ag", "Ag", "Ag", "Ag", "Ag", "Ag", "Ag", "Ag", "Ag", "Ag", "Ag", "Ag", "Ag", "Ag", "Ag", "Ag", "Ag", "Ag", "Ag", "Ag", "Ag", "Ag", "Ag", "Ag", "Ag", "Ag", "Ag", "Ag", "Ag", "Ag", "Ag", "Ag", "Ag", "Ag", "Ag", "Ag", "Ag", "Ag", "Ag"], "positions_angstrom": [[-4.254, 1.949, 5.5], [-12.473, 1.949, 5.5], [-20.692, 1.949, 5.5], [-8.079, 1.949, 5.5], [-16.298, 1.949, 5.5], [-24.517, 1.949, 5.5], [-2.056, 2.728, 6.146], [-10.276, 2.728, 6.146], [-18.495, 2.728, 6.146], [-6.166, 5.07, 6.036], [-14.385, 5.07, 6.036], [-22.604, 5.07, 6.036], [-24.543, 0.088, 6.436], [-8.105, 0.088, 6.436], [-16.324, 0.088, 6.436], [-4.227, 0.088, 6.436], [-12.446, 0.088, 6.436], [-20.666, 0.088, 6.436], [-2.057, 0.398, 6.503], [-10.276, 0.398, 6.503], [-18.495, 0.398, 6.503], [-6.167, 2.8, 6.546], [-14.386, 2.8, 6.546], [-22.605, 2.8, 6.546], [-3.632, 4.03, 7.494], [-11.851, 4.03, 7.494], [-20.07, 4.03, 7.494], [-0.48, 4.03, 7.493], [-8.699, 4.03, 7.493], [-16.918, 4.03, 7.493], [-4.57, 1.062, 8.282], [-12.79, 1.062, 8.282], [-21.009, 1.062, 8.282], [-7.757, 1.064, 8.28], [-15.976, 1.064, 8.28], [-24.195, 1.064, 8.28], [-2.056, 5.594, 8.975], [-10.276, 5.594, 8.975], [-18.495, 5.594, 8.975], [-6.165, 3.534, 9.017], [-14.384, 3.534, 9.017], [-22.603, 3.534, 9.017], [-24.623, 2.884, 9.302], [-8.184, 2.884, 9.302], [-16.404, 2.884, 9.302], [-4.146, 2.883, 9.303], [-12.365, 2.883, 9.303], [-20.584, 2.883, 9.303], [-2.055, 2.26, 9.425], [-10.274, 2.26, 9.425], [-18.493, 2.26, 9.425], [-6.165, 0.092, 9.75], [-14.384, 0.092, 9.75], [-22.603, 0.092, 9.75], [-3.622, 4.599, 10.513], [-11.841, 4.599, 10.513], [-20.06, 4.599, 10.513], [-0.487, 4.599, 10.513], [-8.706, 4.599, 10.513], [-16.926, 4.599, 10.513], [-4.582, 1.761, 11.154], [-12.796, 1.764, 11.153], [-21.02, 1.755, 11.145], [-7.748, 1.764, 11.156], [-15.963, 1.758, 11.147], [-24.187, 1.766, 11.153], [-2.053, 2.961, 11.926], [-10.271, 2.961, 11.925], [-18.49, 2.958, 11.94], [-6.164, 5.112, 12.186], [-14.377, 5.112, 12.182], [-22.606, 5.111, 12.179], [-0.025, 0.018, 12.319], [-8.243, 0.014, 12.325], [-16.459, 0.01, 12.319], [-4.084, 0.013, 12.325], [-12.301, 0.018, 12.32], [-20.524, 0.008, 12.318], [-2.057, 0.665, 12.579], [-10.269, 0.666, 12.579], [-18.491, 0.656, 12.574], [-6.161, 2.74, 12.685], [-14.39, 2.741, 12.679], [-22.588, 2.741, 12.678], [-3.625, 3.957, 13.461], [-11.827, 3.965, 13.454], [-20.073, 3.946, 13.448], [-0.494, 3.962, 13.446], [-8.703, 3.956, 13.462], [-16.911, 3.952, 13.457], [-4.583, 1.164, 14.145], [-12.788, 1.162, 14.141], [-21.027, 1.175, 14.116], [-7.744, 1.162, 14.148], [-15.951, 1.178, 14.118], [-24.188, 1.161, 14.141], [-2.046, 5.642, 14.981], [-10.275, 5.641, 14.979], [-18.485, 5.648, 14.961], [-6.161, 3.364, 15.053], [-14.365, 3.366, 15.048], [-22.609, 3.362, 15.052], [-0.071, 2.909, 15.298], [-8.288, 2.9, 15.322], [-16.492, 2.898, 15.35], [-4.034, 2.902, 15.324], [-12.248, 2.91, 15.305], [-20.481, 2.895, 15.343], [-2.044, 2.201, 15.564], [-10.278, 2.198, 15.578], [-18.487, 2.223, 15.537], [-6.16, 5.651, 15.481], [-14.395, 5.658, 15.463], [-22.581, 5.656, 15.467], [-3.885, 4.822, 16.252], [-12.093, 4.806, 16.26], [-20.341, 4.844, 16.176], [-0.22, 4.805, 16.235], [-8.44, 4.82, 16.246], [-16.629, 4.848, 16.189], [-25.78, 4.691, 18.378], [-25.827, 7.554, 18.3], [-28.313, 6.126, 18.291], [-30.749, 4.675, 18.578], [-28.304, 8.957, 18.359], [-30.757, 7.556, 18.32], [-33.195, 6.133, 18.284], [-35.716, 4.703, 18.381], [-33.192, 8.962, 18.346], [-35.671, 7.565, 18.295], [-38.15, 6.173, 18.485], [-40.627, 4.678, 18.394], [-38.167, 8.951, 18.31], [-40.598, 7.54, 18.261], [-43.078, 6.113, 18.479], [-45.54, 4.671, 18.394], [-43.084, 8.908, 18.336], [-45.564, 7.531, 18.265], [-23.352, 6.157, 18.509], [-23.344, 8.936, 18.311], [-24.166, 4.67, 20.788], [-24.181, 7.554, 20.801], [-26.631, 6.11, 20.706], [-29.069, 4.679, 20.811], [-26.63, 8.975, 20.725], [-29.091, 7.529, 20.737], [-31.579, 6.121, 20.808], [-34.036, 4.678, 20.715], [-31.575, 8.954, 20.823], [-34.031, 7.532, 20.703], [-36.477, 6.109, 20.787], [-38.965, 4.666, 20.753], [-36.493, 8.964, 20.739], [-38.967, 7.551, 20.805], [-41.41, 6.107, 20.784], [-43.888, 4.657, 20.77], [-41.428, 8.959, 20.747], [-43.9, 7.539, 20.774], [-46.337, 6.101, 20.791], [-46.36, 8.966, 20.741], [-22.512, 4.67, 23.17], [-22.512, 7.529, 23.17], [-24.978, 6.1, 23.17], [-27.443, 4.67, 23.17], [-24.978, 8.959, 23.17], [-27.443, 7.529, 23.17], [-29.909, 6.1, 23.17], [-32.375, 4.67, 23.17], [-29.909, 8.959, 23.17], [-32.375, 7.529, 23.17], [-34.84, 6.1, 23.17], [-37.306, 4.67, 23.17], [-34.84, 8.959, 23.17], [-37.306, 7.529, 23.17], [-39.772, 6.1, 23.17], [-42.238, 4.67, 23.17], [-39.772, 8.959, 23.17], [-42.238, 7.529, 23.17], [-44.703, 6.1, 23.17], [-44.703, 8.959, 23.17], [-25.8, 4.67, 25.523], [-25.8, 7.529, 25.523], [-28.265, 6.1, 25.523], [-30.731, 4.67, 25.523], [-28.265, 8.959, 25.523], [-30.731, 7.529, 25.523], [-33.197, 6.1, 25.523], [-35.662, 4.67, 25.523], [-33.197, 8.959, 25.523], [-35.662, 7.529, 25.523], [-38.128, 6.1, 25.523], [-40.594, 4.67, 25.523], [-38.128, 8.959, 25.523], [-40.594, 7.529, 25.523], [-43.06, 6.1, 25.523], [-45.525, 4.67, 25.523], [-43.06, 8.959, 25.523], [-45.525, 7.529, 25.523], [-23.334, 6.1, 25.523], [-23.334, 8.959, 25.523]]}, "structure_relaxed_by_DFT": {"cell_angstrom": [[0.0, 5.718, 0.0], [-24.657, 0.0, 0.0], [0.0, 0.0, 31.023]], "elements": ["O", "O", "O", "O", "O", "O", "La", "La", "La", "O", "O", "O", "In", "In", "In", "In", "In", "In", "O", "O", "O", "La", "La", "La", "O", "O", "O", "O", "O", "O", "O", "O", "O", "O", "O", "O", "La", "La", "La", "O", "O", "O", "In", "In", "In", "In", "In", "In", "O", "O", "O", "La", "La", "La", "O", "O", "O", "O", "O", "O", "O", "O", "O", "O", "O", "O", "La", "La", "La", "O", "O", "O", "In", "In", "In", "In", "In", "In", "O", "O", "O", "La", "La", "La", "O", "O", "O", "O", "O", "O", "O", "O", "O", "O", "O", "O", "La", "La", "La", "O", "O", "O", "In", "In", "In", "In", "In", "In", "O", "O", "O", "La", "La", "La", "O", "O", "O", "O", "O", "O", "Ag", "Ag", "Ag", "Ag", "Ag", "Ag", "Ag", "Ag", "Ag", "Ag", "Ag", "Ag", "Ag", "Ag", "Ag", "Ag", "Ag", "Ag", "Ag", "Ag", "Ag", "Ag", "Ag", "Ag", "Ag", "Ag", "Ag", "Ag", "Ag", "Ag", "Ag", "Ag", "Ag", "Ag", "Ag", "Ag", "Ag", "Ag", "Ag", "Ag", "Ag", "Ag", "Ag", "Ag", "Ag", "Ag", "Ag", "Ag", "Ag", "Ag", "Ag", "Ag", "Ag", "Ag", "Ag", "Ag", "Ag", "Ag", "Ag", "Ag", "Ag", "Ag", "Ag", "Ag", "Ag", "Ag", "Ag", "Ag", "Ag", "Ag", "Ag", "Ag", "Ag", "Ag", "Ag", "Ag", "Ag", "Ag", "Ag", "Ag"], "positions_angstrom": [[-4.254, 1.949, 5.5], [-12.473, 1.949, 5.5], [-20.692, 1.949, 5.5], [-8.079, 1.949, 5.5], [-16.298, 1.949, 5.5], [-24.517, 1.949, 5.5], [-2.056, 2.728, 6.146], [-10.276, 2.728, 6.146], [-18.495, 2.728, 6.146], [-6.166, 5.07, 6.036], [-14.385, 5.07, 6.036], [-22.604, 5.07, 6.036], [-24.543, 0.088, 6.436], [-8.105, 0.088, 6.436], [-16.324, 0.088, 6.436], [-4.227, 0.088, 6.436], [-12.446, 0.088, 6.436], [-20.666, 0.088, 6.436], [-2.057, 0.398, 6.503], [-10.276, 0.398, 6.503], [-18.495, 0.398, 6.503], [-6.167, 2.8, 6.546], [-14.386, 2.8, 6.546], [-22.605, 2.8, 6.546], [-3.632, 4.03, 7.494], [-11.851, 4.03, 7.494], [-20.07, 4.03, 7.494], [-0.48, 4.03, 7.493], [-8.699, 4.03, 7.493], [-16.918, 4.03, 7.493], [-4.57, 1.062, 8.282], [-12.79, 1.062, 8.282], [-21.009, 1.062, 8.282], [-7.757, 1.064, 8.28], [-15.976, 1.064, 8.28], [-24.195, 1.064, 8.28], [-2.056, 5.594, 8.975], [-10.276, 5.594, 8.975], [-18.495, 5.594, 8.975], [-6.165, 3.534, 9.017], [-14.384, 3.534, 9.017], [-22.603, 3.534, 9.017], [-24.623, 2.884, 9.302], [-8.184, 2.884, 9.302], [-16.404, 2.884, 9.302], [-4.146, 2.883, 9.303], [-12.365, 2.883, 9.303], [-20.584, 2.883, 9.303], [-2.055, 2.26, 9.425], [-10.274, 2.26, 9.425], [-18.493, 2.26, 9.425], [-6.165, 0.092, 9.75], [-14.384, 0.092, 9.75], [-22.603, 0.092, 9.75], [-3.622, 4.599, 10.513], [-11.841, 4.599, 10.513], [-20.06, 4.599, 10.513], [-0.487, 4.599, 10.513], [-8.706, 4.599, 10.513], [-16.926, 4.599, 10.513], [-4.578, 1.758, 11.151], [-12.792, 1.761, 11.151], [-21.014, 1.753, 11.145], [-7.751, 1.759, 11.151], [-15.967, 1.752, 11.144], [-24.19, 1.759, 11.148], [-2.054, 2.961, 11.932], [-10.271, 2.961, 11.93], [-18.491, 2.956, 11.94], [-6.164, 5.117, 12.188], [-14.376, 5.118, 12.192], [-22.604, 5.116, 12.188], [-0.028, 0.015, 12.322], [-8.245, 0.013, 12.328], [-16.464, 0.007, 12.322], [-4.08, 0.013, 12.326], [-12.294, 0.016, 12.323], [-20.518, 0.008, 12.322], [-2.056, 0.67, 12.583], [-10.268, 0.673, 12.586], [-18.49, 0.661, 12.589], [-6.162, 2.75, 12.671], [-14.389, 2.748, 12.666], [-22.594, 2.747, 12.666], [-3.618, 3.964, 13.471], [-11.825, 3.968, 13.463], [-20.066, 3.948, 13.451], [-0.492, 3.962, 13.454], [-8.708, 3.961, 13.471], [-16.91, 3.95, 13.455], [-4.578, 1.172, 14.134], [-12.779, 1.164, 14.137], [-21.025, 1.173, 14.115], [-7.746, 1.172, 14.136], [-15.952, 1.173, 14.116], [-24.192, 1.164, 14.131], [-2.052, 5.64, 14.984], [-10.27, 5.64, 14.988], [-18.486, 5.642, 14.982], [-6.16, 3.357, 15.057], [-14.363, 3.344, 15.056], [-22.61, 3.342, 15.062], [-0.072, 2.903, 15.309], [-8.285, 2.903, 15.332], [-16.495, 2.894, 15.34], [-4.037, 2.904, 15.332], [-12.246, 2.905, 15.315], [-20.478, 2.893, 15.332], [-2.047, 2.199, 15.607], [-10.275, 2.197, 15.631], [-18.486, 2.216, 15.592], [-6.159, 5.658, 15.438], [-14.386, 5.65, 15.413], [-22.589, 5.652, 15.42], [-3.901, 4.838, 16.254], [-12.09, 4.809, 16.261], [-20.354, 4.84, 16.177], [-0.221, 4.814, 16.229], [-8.417, 4.84, 16.247], [-16.619, 4.839, 16.193], [-25.769, 4.694, 18.35], [-25.8, 7.555, 18.273], [-28.297, 6.117, 18.278], [-30.729, 4.667, 18.535], [-28.28, 8.952, 18.342], [-30.735, 7.552, 18.303], [-33.172, 6.124, 18.269], [-35.693, 4.705, 18.36], [-33.174, 8.954, 18.331], [-35.654, 7.566, 18.268], [-38.124, 6.165, 18.449], [-40.613, 4.686, 18.387], [-38.149, 8.948, 18.305], [-40.576, 7.543, 18.272], [-43.054, 6.122, 18.446], [-45.515, 4.685, 18.39], [-43.064, 8.918, 18.324], [-45.544, 7.537, 18.266], [-23.337, 6.157, 18.48], [-23.323, 8.94, 18.309], [-24.148, 4.67, 20.724], [-24.183, 7.554, 20.743], [-26.622, 6.108, 20.656], [-29.061, 4.678, 20.747], [-26.62, 8.978, 20.676], [-29.085, 7.528, 20.683], [-31.57, 6.117, 20.738], [-34.027, 4.677, 20.666], [-31.564, 8.954, 20.756], [-34.024, 7.53, 20.658], [-36.464, 6.113, 20.727], [-38.95, 4.671, 20.699], [-36.484, 8.964, 20.687], [-38.957, 7.552, 20.744], [-41.4, 6.111, 20.736], [-43.867, 4.663, 20.72], [-41.42, 8.959, 20.698], [-43.9, 7.541, 20.718], [-46.329, 6.1, 20.734], [-46.351, 8.965, 20.697], [-22.533, 4.675, 23.06], [-22.533, 7.534, 23.06], [-24.998, 6.105, 23.06], [-27.464, 4.675, 23.06], [-24.998, 8.964, 23.06], [-27.464, 7.534, 23.06], [-29.93, 6.105, 23.06], [-32.396, 4.675, 23.06], [-29.93, 8.964, 23.06], [-32.396, 7.534, 23.06], [-34.861, 6.105, 23.06], [-37.327, 4.675, 23.06], [-34.861, 8.964, 23.06], [-37.327, 7.534, 23.06], [-39.793, 6.105, 23.06], [-42.259, 4.675, 23.06], [-39.793, 8.964, 23.06], [-42.259, 7.534, 23.06], [-44.724, 6.105, 23.06], [-44.724, 8.964, 23.06], [-25.82, 4.675, 25.413], [-25.82, 7.534, 25.413], [-28.286, 6.105, 25.413], [-30.752, 4.675, 25.413], [-28.286, 8.964, 25.413], [-30.752, 7.534, 25.413], [-33.218, 6.105, 25.413], [-35.683, 4.675, 25.413], [-33.218, 8.964, 25.413], [-35.683, 7.534, 25.413], [-38.149, 6.105, 25.413], [-40.615, 4.675, 25.413], [-38.149, 8.964, 25.413], [-40.615, 7.534, 25.413], [-43.08, 6.105, 25.413], [-45.546, 4.675, 25.413], [-43.08, 8.964, 25.413], [-45.546, 7.534, 25.413], [-23.355, 6.105, 25.413], [-23.355, 8.964, 25.413]]}, "run_times": ["search of a film's placings with PET-MAD (200 atoms): 102 s on 16 vCPUs (AMD EPYC).", "r²SCAN+rVV10 relaxation of a slab, 5 runs (80 to 200 atoms): 52 to 639 s each on 16 vCPUs (AMD EPYC, Intel Xeon).", "r²SCAN+rVV10 levels of a slab (200 atoms): 222 s on 16 vCPUs (AMD EPYC)."]}